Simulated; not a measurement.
{"formula": "SrNiGa", "space_group": "C2/m", "property": "optical response and colour of a metal", "method": {"name": "r²SCAN", "program": "dft", "known_error": "In our tests on 21 metals, its reflectance near 633 nm missed the measured one by 4 percentage points in the median, but by 19 to 28 in copper, TiN and AuAl₂, and in an earlier test by 38 in VN."}, "notes": ["The spectrum is that of independent particles, without local fields or spin–orbit coupling. The free electrons' damping isn't calculated, but taken as 0.1 eV. The transitions between bands are smeared by 0.1 eV, and their lifetimes, which would smooth peaks and dips, are left out.", "A reflectance is a flat surface's at normal incidence, and the colour is that of its mirror reflection in daylight. They and ε are means over polarisations. The film is free-standing and has that mean ε, and the sunlight is AM1.5G. The sphere is far smaller than the wavelength, and a value for a range is a mean over photon energy.", "The lowest plasmon is taken as the first energy at which ε₁ rises through zero with an ε₂ under 2, or under 5 if that zero is sharp. The strongest peak of energy loss can lie far higher. Over 8 eV ε₁ often grazes zero, so the plasmon can be many eV wide, and another zero could have counted. Its energy hasn't been tested against measurement."], "caution": "The crystal's structure or ground state is in some doubt; see the notes after the results.", "structure": {"cell": {"a": 11.529, "b": 4.047, "c": 7.258, "beta": 129.92}, "sites": [["Sr", "4i", 0.0676, 0, 0.3019], ["Ni", "4i", 0.3686, 0, 0.3085], ["Ga", "4i", 0.2781, 0, 0.8936]], "relaxed_in": "r²SCAN", "starting_structure": "a calculated one from the Alexandria database"}, "values": {"unscreened_plasma_energy_of_free_electrons_eV": 3.78, "least_unscreened_plasma_energy_over_polarisations_eV": 2.62, "polarisation_of_plasmon_and_onset": "in the direction in which the crystal conducts best", "lowest_plasmon_eV": 11.8, "interband_onset_eV": null, "reflectance_percent": {"450 nm": 51, "550 nm": 56, "633 nm": 56, "650 nm": 55}, "permittivity_at_633_nm": {"ε1": -4.6, "ε2": 15}, "interband_ε2": {"0.5 eV": 73, "0.75 eV": 51, "1 eV": 28, "1.25 eV": 20, "1.5 eV": 17, "2 eV": 15, "3 eV": 7.9, "5 eV": 3.5}, "plasmonic_quality_−ε1/ε2_at_633_nm": 0.3, "colour_CIELAB": {"L*": 79, "a*": 0, "b*": 4, "C*": 4}, "sunlight_absorbed_by_an_opaque_piece_percent": 39, "daylight_through_a_10_nm_film_percent": 34, "width_of_hyperbolic_range_eV": 0.0, "absorption_of_a_small_sphere_in_water_um2_per_um3": {"400 to 700 nm": 23, "700 to 1350 nm": 6.8}, "mean_interband_ε2_from_800_to_2500_nm": 35}, "ground_state": {"method": "r²SCAN", "program": "dft", "energy_above_hull_meV_per_atom": 96, "magnetic_order": "none"}, "notes_on_the_results": {"notes": ["The free electrons' plasma energy is 3.78 eV (4.8 along b, 3.6 at 59° from a and 2.6 at 19° from c). The plasmon is given for light polarised in the direction in which the crystal conducts best. With the transitions between bands, the lowest plasmon lies at 11.80 eV, where that polarisation's ε₁ rises through zero and ε₂, with the free electrons' part, is 0.63.", "Up to 8 eV, the mean ε₂ of the transitions between bands has a local peak of 4.1 at 6.1 eV. For light polarised in the direction in which the crystal conducts best, the ε₂ of the transitions between bands is already over 1 at 0.3 eV, the lowest energy that is looked at, so no onset is given. A clear window, in which it stays under 1 just above the plasmon, is looked for only where the plasmon lies under 5 eV.", "At 633 nm, by axis, ε is −9.0 + 17i along b, −7.1 + 15i at 56° from c and 2.1 + 14i at 16° from a. Depending on the polarisation, the reflectance runs from 47 to 63%, a contrast of 17 points by the unrounded values.", "Between 0.5 and 5 eV, a small sphere of it in water absorbs with its most prominent peak at 4.88 eV, where its cross-section for each volume is 107 μm² per μm³ and ε is −1.6 + 3.0i for the polarisation that absorbs most. The sphere's plasmon needs ε₁ near −3.5 and a small ε₂.", "From 3.00 eV to 4.22 eV, ε₁ is negative for one polarisation and positive for another, and that is the widest of several such stretches. But to count as hyperbolic it has to be larger in size than ε₂ in both, and no such range is 0.05 eV wide. Within that stretch it comes nearest at 3.64 eV, where ε is −5.1 + 6.0i along b and 2.4 + 6.8i at 7° from a.", "The remaining notes are on the crystal's structure and ground state.", "Another structure of this formula, one from Alexandria in space group P4/nmm, lies 60 meV per atom below the crystal."]}, "run_times": {"this_property": ["r²SCAN single point with independent-particle optics (6 atoms, 480 k-points, 240-point k-mesh for the optics, 100 bands, k·p interpolation between the k-points): 2.9 min on 4 vCPUs (Intel Xeon)."]}}